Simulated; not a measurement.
{"formula": "Nb3Os", "space_group": "Pm-3n", "property": "relaxed structure and formation energy", "method": {"name": "r²SCAN", "program": "dft", "known_error": "On alloys and other crystals with few anions or none in our tests, it missed measured formation enthalpies by 0.05 eV per atom and volumes by 1.5% on average. Its competing phases and elements may have used one too. Put on one zero, their energies agreed within 0.13 meV per atom in nine of ten, but about one magnetic run in fifty ended in another state."}, "notes": ["A learned potential took the relaxation's first steps, and DFT finished it. No distortion of lower symmetry was looked for, except any that an order of spins or orbitals brings, so the crystal may be unstable against one.", "The values with spin–orbit coupling rest on a further run, with no atom moved. All the others leave it out.", "The hull is built from a list of measured and predicted phases of these elements, in the same method. Most of those were relaxed by a learned potential and then loosely by DFT, which in a few left the potential's cell as it was.", "In our tests the cohesive energies of 22 transition metals missed by 0.4 eV per atom on average, and a compound carries its elements' errors in proportion.", "The states at the Fermi level are averaged over about 0.1 eV.", "The formation energy is relative to bcc Nb and hcp Os."], "values": {"formation_energy_eV_per_atom": -0.308, "energy_above_hull_meV_per_atom": 0, "cohesive_energy_eV_per_atom": 7.16, "band_gap_eV": 0.0, "states_at_fermi_level_per_eV_per_atom": 0.65, "unenhanced_sommerfeld_coefficient_mJ_per_K2_per_mol_of_atoms": 1.54, "density_g_per_cm3": 11.43, "volume_Å3_per_atom": 17.04, "magnetic_order": "none", "formation_energy_with_spin_orbit_eV_per_atom": -0.315, "band_gap_with_spin_orbit_eV": 0.0, "states_at_fermi_level_with_spin_orbit_per_eV_per_atom": 0.67, "dimensions_of_bonding": 3, "is_polar": false, "nearest_neighbours_Å": {"Nb–Nb": 2.57, "Nb–Os": 2.88}, "neighbours": {"Nb": "10 Nb (2 at 2.57 and 8 at 3.15 Å) and 4 Os at 2.88 Å", "Os": "12 Nb at 2.88 Å [icosahedron]"}, "lowest_mixture_of_other_formulas": [{"formula": "Nb5Os", "space_group": "Cmmm", "share_of_atoms": 0.643, "formation_energy_eV_per_atom": -0.221, "structure_is_from": "Alexandria"}, {"formula": "Nb3Os2", "space_group": "Cmm2", "share_of_atoms": 0.357, "formation_energy_eV_per_atom": -0.296, "structure_is_from": "the Materials Project"}], "energy_above_that_mixture_meV_per_atom": -60}, "measured": ["Measured at an unlisted temperature: a = 5.135 Å (Waterstrat and Manuszewski, Journal of the Less-Common Metals 51, 55, 1977; COD 1523064). The relaxed volume is 0.7% larger.", "The measured superconducting critical temperature is 1.05 K (quoted by Alekseevskiĭ, Soviet Physics Uspekhi, 1968).", "Measured: band gap 0 eV (A15, a metal, no gap).", "Measured: density 11.59 g/cm³.", "Measured: volume 16.93 Å³/atom (diffraction)."], "structure": {"cell": {"a": 5.147}, "sites": [["Nb", "6c", 0.25, 0, 0.5], ["Os", "2a", 0, 0, 0]], "relaxed_in": "r²SCAN", "before_relaxation": {"source": "a measured one from the Crystallography Open Database", "space_group": "Pm-3n", "cell": {"a": 5.135}, "sites": [["Nb", "6c", 0.25, 0, 0.5], ["Os", "2a", 0, 0, 0]]}}, "notes_on_the_results": {"notes": ["Another structure of this formula, one from the Materials Project in space group Fm-3m, lies 17 meV per atom above the crystal.", "The relaxed crystal is itself among the listed phases, one from the Materials Project, and the Materials Project or the COD lists a sample in its space group.", "No lower state came from starting with parallel spins."]}, "run_times": {"relaxation_and_ground_state": ["r²SCAN single point, 5 runs (8 atoms): from 5 s (256 k-points, light settings) to 8 s (686 k-points) on 4 vCPUs (AMD EPYC), summing to 35 s.", "r²SCAN relaxation (8 atoms, 250 k-points, 4 steps): 7 s on 4 vCPUs (AMD EPYC).", "r²SCAN single point with band energies (8 atoms, 500 k-points, bands at 78 k-points): 10 s on 4 vCPUs (AMD EPYC).", "r²SCAN single point with density of states (8 atoms, 128 k-points, 1,024-point k-mesh for the density of states): 8 s on 4 vCPUs (AMD EPYC).", "r²SCAN+SOC single point with density of states (8 atoms, 128 k-points, 1,024-point k-mesh for the density of states): 11 s on 16 vCPUs (AMD EPYC).", "Together these used 6.9 vCPU-minutes."]}}